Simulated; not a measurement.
{"formula": "Sr4BiI5", "space_group": "C2/m", "property": "doping limits", "method": {"name": "r²SCAN+rVV10 supercells of the charged native defects, at one k-point, corrected for their size, and set against HSE06's band edges", "program": "VASP 6.6.1, with our DFT code for the band edges and the permittivity, and pydefect 0.10.1 for the correction", "known_error": "Where two crystals' limits differed by 0.75 eV or more, the one with the lower value had reached the higher measured carrier density in 26 of 26 p-type pairs, mostly against three oxides, and 36 of 47 n-type ones, and in wide gaps the limits can be too hopeful by 0.7 eV or more."}, "notes": ["The limits are from vacancies of Sr, Bi and I; interstitial Sr, Bi and I; the antisites I on Bi, I on Sr, Bi on Sr, Sr on I, Sr on Bi and Bi on I. Net charges are in brackets, with any spin. With its electrons paired, each is taken at its usual charges, or, if it has none, at growing charges of both signs, up to one that is too great for it, and beyond 4 only as far as its ions' full charges lead. Unpaired electrons are tried where one of those states has a level for them. A listed state needn't be the defect's stable one anywhere in the gap, and at a high charge may include carriers that the host traps beside it. The supercell has 50 atoms, and its images lie 12.5 Å apart. There, at one mean-value k-point, away from Γ, VASP relaxed 142 defect structures with PBEsol, and then, with r²SCAN+rVV10, each defect's best at each charge that it held. A relaxation stops, often at its first step in the second functional, once it is predicted to gain under 4 meV more in the first or 8 meV in the second, and that gain is counted. One that runs out of steps may have up to 50 meV left. The size correction (after Kumagai and Oba) uses a static permittivity of 6.2 to 8.0 by axis.", "A limit is the Fermi level at which the first of these native defects costs nothing, and says nothing of whether a dopant dissolves or is shallow. The growth may be as rich in I as the element is at 0 K, and isn't limited by the hot gas.", "The remaining notes are on the crystal's structure and ground state.", "Without spin–orbit coupling, the gap in r²SCAN+rVV10 of a compound of Pb, Bi or Po can be far wider than the real one, as it is in PbTe and Bi₂Te₃.", "With spin–orbit coupling a gap in r²SCAN+rVV10 is usually too narrow, so it needn't be nearer the real one than the gap without."], "caution": "Some of these results are doubtful; see the notes after them.", "structure": {"cell": {"a": 20.584, "b": 4.78, "c": 9.294, "beta": 106.03}, "sites": [["Sr", "4i", 0.1651, 0, 0.1063], ["Sr", "4i", 0.4955, 0, 0.7559], ["Bi", "2a", 0, 0, 0], ["I", "2c", 0, 0, 0.5], ["I", "4i", 0.3322, 0, 0.1509], ["I", "4i", 0.3278, 0, 0.6485]], "relaxed_in": "r²SCAN+rVV10", "starting_structure": "a calculated one from the Open Quantum Materials Database"}, "values": {"host_band_gap_eV": 1.99, "p_type_limit_above_valence_band_eV": 0.12, "n_type_limit_below_conduction_band_eV": -0.73, "growth_for_these_limits": "the best for each doping"}, "ground_state": {"method": "r²SCAN+rVV10", "program": "our DFT code", "energy_above_hull_meV_per_atom": 7, "magnetic_order": "none"}, "repeats": [{"of": "the study of doping limits", "report": ["With r²SCAN+rVV10, our DFT code recomputed the defects that set a limit in VASP, or come within 0.15 eV of that, on VASP's structures, with its own PAW files and elemental energies. The conditions of growth, the permittivity and HSE06's shift of the band edges weren't recomputed. Our DFT code's orbitals weren't examined, so VASP's runs decide which states count, and which of them move with a band edge. VASP's values are in brackets. Counted from its band edge into the gap, the p-type limit is 0.15 eV (0.12) and the n-type limit is −0.76 eV (−0.73)."], "run_times": {"this_calculation": ["Our DFT code, r²SCAN+rVV10 single point, 5 runs (1 k-point): from 51 s (50 atoms) to 88 s (50 atoms, charged cell) on 4 vCPUs (Intel Xeon), summing to 5.6 min.", "pydefect, finite-size charge corrections, 4 runs: 2 to 3 s each on 4 vCPUs (Intel Xeon), summing to 9 s.", "Our DFT code, r²SCAN+rVV10 single point with band energies (10 atoms, 48 k-points, bands at 4 k-points): 32 s on 4 vCPUs (Intel Xeon).", "Together these used 25 vCPU-minutes."]}}], "notes_on_the_results": {"notes": ["Aligned by the mean electrostatic potential, HSE06's valence-band top lies 0.19 eV below r²SCAN+rVV10's, and its conduction-band bottom 0.18 eV above r²SCAN+rVV10's, whose gap is 1.61 eV with the supercell's settings. These values leave out spin–orbit coupling, which narrows the ground state's gap by 0.28 eV. The chemical potentials are bounded by the crystal's competing phases, calculated in our DFT code with r²SCAN+rVV10 at 0 K. Any lower form of its own formula is ignored. These energies put the crystal 7 meV per atom above its competing phases of other formulas, which is within the functional's error, so it is taken as level with them, which narrows the chemical potentials' range or fixes them.", "p-type limit: 0.12 eV, counted from the valence-band top into the gap. With the Fermi level there, interstitial Sr (2+) costs nothing. By HSE06's edges that is too near the edge to tell whether p-type doping is hindered. This is with chemical potentials, counted from the elements at 0 K, of −1.92 eV for Sr, −0.24 eV for Bi and −1.96 eV for I, in equilibrium with solid SrI₂ from the Materials Project, solid Sr₃BiI₃ from Alexandria and solid SrBiI from Alexandria. The limit depends on how stable solid Sr₃BiI₃ and solid SrBiI really are, for which only a predicted structure was used.", "In that growth, with the Fermi level at the valence-band top, the formation energies, in the order in which the donors would pin it, are −0.24 eV for interstitial Sr (2+), −0.18 eV for I on Bi (2+), 1.16 eV for interstitial Bi (3+), 0.90 eV for interstitial Bi (2+, spin 1/2), 0.62 eV for the I vacancy (+), 1.89 eV for Sr on I (3+), 2.00 eV for the Bi vacancy (3+), 1.49 eV for Sr on I (2+, spin 1/2), 1.74 eV for the Bi vacancy (2+, spin 1/2), 1.08 eV for Bi on Sr (+), 1.37 eV for interstitial Sr (+, spin 1/2), 1.47 eV for interstitial Bi (+), 2.06 eV for the Bi vacancy (+), 4.18 eV for Sr on Bi (2+, spin 1/2), 2.20 eV for Sr on I (+), 2.81 eV for I on Sr (+), 3.98 eV for interstitial I (+) and 5.36 eV for Sr on Bi (+, spin 1). Where a defect costs more at a greater charge, by these energies it never takes that charge with the Fermi level in the gap. For a lower form of interstitial I (+), a lower form of I on Sr (+), I on Sr (3+), Sr on Bi (3+) and Sr on Bi (5+) there is only a rough estimate from PBEsol, by which each would pin the Fermi level later. Interstitial Sr (2+) has 6 I at 3.24 to 3.34 Å.", "n-type limit: −0.73 eV, counted from the conduction-band bottom into the gap, and so inside the band. Only with the Fermi level there would the Sr vacancy (2−) cost nothing. This is with chemical potentials, counted from the elements at 0 K, of 0.00 eV for Sr, −3.12 eV for Bi and −2.92 eV for I, in equilibrium with elemental Sr, solid SrI₂ from the Materials Project and solid Sr₃BiI₃ from Alexandria.", "In that growth, with the Fermi level at the conduction-band bottom, the formation energies, in the order in which the acceptors would pin it, are 1.47 eV for the Sr vacancy (2−), 0.83 eV for the I vacancy (−), 1.82 eV for Bi on I (2−), 0.95 eV for interstitial I (−), 3.17 eV for I on Sr (3−), 3.27 eV for interstitial Bi (3−), 1.59 eV for Sr on I (−), 3.59 eV for interstitial Bi (2−, spin 1/2), 3.62 eV for I on Sr (2−, spin 1/2), 5.49 eV for Bi on Sr (3−), 2.18 eV for Bi on I (−, spin 1/2), 2.71 eV for the Sr vacancy (−, spin 1/2), 2.81 eV for Sr on Bi (−), 5.64 eV for Bi on Sr (2−, spin 1/2), 3.71 eV for interstitial Bi (−), 4.47 eV for I on Sr (−) and 5.49 eV for Bi on Sr (−). Where a defect costs more at a greater charge, by these energies it never takes that charge with the Fermi level in the gap. Around the Sr vacancy (2−), its nearest Bi (at first 3.27 Å away) moves about 0.05 Å inwards, and its 5 nearest I (at first 3.28 to 3.39 Å away) move by up to 0.4 Å outwards.", "Bi on Sr (3+) is left out, since it doesn't hold that charge here, and takes electrons from the valence band or from distant atoms. The Bi vacancy (3−), the Bi vacancy (−), the Bi vacancy (2−), Bi on Sr (5−), Bi on Sr (4−), Sr on I (3−), Sr on I (2−), Sr on Bi (3−) and Sr on Bi (2−) are left out, since each doesn't hold that charge here, and gives electrons to the conduction band or to distant atoms. Whether a defect holds a charge was tested only in PBEsol or r²SCAN, so a state that is left out might be held with the Fermi level between r²SCAN's band edge and HSE06's. Both limits lie beyond r²SCAN's own band edges, so such a state could pin the Fermi level sooner. A hole or an electron in a wide orbital that is made of a band's own states is taken to move with that band's edge from r²SCAN to HSE06. The formation energies above include that change, which is 0.18 eV for interstitial Sr (+, spin 1/2) and 0.37 eV for Sr on I (−). Far inside a band, a charge state that wasn't calculated can form first. So may one that the defect doesn't hold at the band's edge. Such a limit can therefore be too hopeful, by up to about 1 eV."]}, "run_times": {"this_property": ["Our DFT code, r²SCAN single point, 2 runs (10 atoms): 7 s (24 k-points) and 32 s (96 k-points) on 4 vCPUs.", "Our DFT code, r²SCAN single point with band energies (10 atoms, 24 k-points, bands at 74 k-points): 14 s on 16 vCPUs (Intel Xeon).", "Our DFT code, r²SCAN single point with band energies, 2 runs (10 atoms): 13 s (48 k-points, bands at 4 k-points) and 30 s (24 k-points, bands at 37 k-points) on 4 vCPUs (Intel Xeon).", "Our DFT code, HSE06 single point with band energies (10 atoms, 30 k-points, bands at 2 k-points): 2.5 min on 16 vCPUs (Intel Xeon).", "Our DFT code, r²SCAN DFPT Γ-point phonons, permittivity and Born charges with their ground state (10 atoms, 36 k-points, further k-points of its own for the field's response): 2.2 min on 16 vCPUs (Intel Xeon).", "pydefect, finite-size charge corrections, 178 runs: 1 to 4 s each on 4 vCPUs, summing to 6.7 min.", "Its runs, timed or not, include those on the perfect crystal, and any on an element, but not those behind its hull of competing phases."]}}